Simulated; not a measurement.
{"formula": "NiIrGe2", "space_group": "Pmc2_1", "property": "electric field gradients and quadrupole couplings", "method": {"name": "r²SCAN", "program": "our DFT code", "known_error": "These runs use's own PAW data, which differ from the ground state's."}, "notes": ["The gradients are for atoms at rest. Vzz is the tensor's principal value of largest size. A coupling is the size of eQVzz/h, for the isotope's tabulated quadrupole moment Q (Stone, IAEA, INDC(NDS)-0833, 2021). A site's number counts its element's sites in the structure's order.", "Spin–orbit coupling is left out, which can move the gradients at and beside Ir. In our tests it moved some heavy elements' by next to nothing, and Bi's in Bi₂Se₃ by over half."], "caution": "Some of these results are doubtful; see the notes after them.", "values": {"sites": {"Ni": {"Vzz_1e21_V_per_m2": -1.85, "asymmetry": 0.77, "isotope": "61Ni", "quadrupole_coupling_size_MHz": 7.25, "highest_NQR_line_MHz": 3.97}, "Ir": {"Vzz_1e21_V_per_m2": 13.5, "asymmetry": 0.82, "Vzz_axis": "along a", "isotope": "191Ir", "quadrupole_coupling_size_MHz": 267, "highest_NQR_line_MHz": 147}, "Ge1": {"Vzz_1e21_V_per_m2": 6.34, "asymmetry": 0.85, "isotope": "73Ge", "quadrupole_coupling_size_MHz": 30.1, "highest_NQR_line_MHz": 4.7}, "Ge2": {"Vzz_1e21_V_per_m2": -9.29, "asymmetry": 0.39, "isotope": "73Ge", "quadrupole_coupling_size_MHz": 44.0, "highest_NQR_line_MHz": 7.25}}}, "structure": {"cell": {"a": 3.524, "b": 6.025, "c": 5.456}, "sites": [["Ni", "2a", 0, 0.0524, 0], ["Ir", "2b", 0.5, 0.4447, 0.0047], ["Ge", "2a", 0, 0.3217, 0.314], ["Ge", "2b", 0.5, 0.1581, 0.6904]], "relaxed_in": "r²SCAN", "starting_structure": "a calculated one from the Open Quantum Materials Database"}, "ground_state": {"method": "r²SCAN", "program": "our DFT code", "energy_above_hull_meV_per_atom": 27, "magnetic_order": "none"}, "notes_on_the_results": {"notes": ["By Löwdin's projections in our DFT code, Ir's d orbitals hold 8.09 electrons, and dxy + dx²−y² − (dxz + dyz)/2 − dz² is −0.12, with z along the axis of Vzz. These counts move charge from anions to cations, so they compare only between sites with like neighbours, and to about 0.03 electron. A positive imbalance makes Vzz more positive, but uneven p orbitals, which aren't counted, often outweigh it.", "The gradient at Ir is less sure than the known error says.", "The gradient at Ni is less sure than the known error says. In our repeats of gradients over 0.3 × 10²¹ V/m² that passed our other checks, our DFT code's and VASP's sizes differed by over a quarter at 17 of 48 sites of Ni, against 4% of the sites of most other elements.", "At Ni, Ge1 and Ge2, a coarser mesh of k-points may change the gradient by up to a quarter, or by 0.04 × 10²¹ V/m² where it is small.", "Where the asymmetry is near 1, Vzz's sign and axis say little.", "The remaining notes are on the crystal's structure and ground state.", "The crystal lies 27 meV per atom above another structure of this formula, one from OQMD in space group Pmn2_1."]}, "run_times": {"this_property": ["Our DFT code, r²SCAN single point with electric field gradients (8 atoms, 3,366 k-points): 2.2 min on 4 vCPUs (Intel Xeon).", "Our DFT code, r²SCAN single point with electric field gradients on a coarser k-mesh as a check (8 atoms, 1,620 k-points): 1.8 min on 4 vCPUs (Intel Xeon).", "Our DFT code, r²SCAN single point (8 atoms, 756 k-points): 95 s on 4 vCPUs (Intel Xeon).", "Together these used 23 vCPU-minutes."]}}